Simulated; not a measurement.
{"formula": "ZrTi2Al2", "space_group": "P4/mbm", "property": "plasma frequency and Fermi velocity", "method": {"name": "r²SCAN", "program": "The DFT code and BoltzTraP2 26.3.1", "known_error": "In our tests on 28 metals, its plasma frequencies missed the measured ones by 13% in the median and were mostly too high, most of all in the magnets Fe and FeSn, at 1.7 and 2.6 times the measured."}, "notes": ["BoltzTraP2 interpolated the bands from 70 irreducible k-points. The sums over the Fermi surface are at 300 K, without spin–orbit coupling. The plasma frequency is Drude's, unscreened. All electrons are taken to have one mean free path λ, which isn't calculated. Correlations that make electrons heavier are left out.", "These are the figures of the magnetic order that is given, and can change much with that order.", "The remaining notes are on the crystal's structure and ground state.", "r²SCAN can give a metal moments that are too large, or that the real one lacks, and can choose the wrong order."], "values": {"plasma_frequency_eV": 1.69, "rms_fermi_velocity_1e5_m_per_s": 1.63, "resistivity_times_mean_free_path_1e-16_ohm_m2": 29.8, "lowest_plasma_frequency_eV": 1.43, "highest_plasma_frequency_eV": 2.12, "resistivity_times_mean_free_path_along_best_axis_1e-16_ohm_m2": 20.3, "resistivity_times_mean_free_path_along_worst_axis_1e-16_ohm_m2": 38.9}, "structure": {"cell": {"a": 7.496, "c": 3.207}, "sites": [["Zr", "2a", 0, 0, 0], ["Ti", "4h", 0.1751, 0.6751, 0.5], ["Al", "4g", 0.3783, 0.8783, 0]], "relaxed_in": "r²SCAN", "starting_structure": "a calculated one from the Alexandria database"}, "ground_state": {"method": "r²SCAN", "program": "dft", "energy_above_hull_meV_per_atom": 60, "magnetic_order": "antiferromagnetic"}, "notes_on_the_results": {"notes": ["The plasma frequency is 1.43 eV in the ab plane and 2.12 along c, with a root mean square of 1.69. On their own k-mesh, these sums have 0.74 states per eV and atom at the Fermi level.", "The resistivity times λ is 38.9 × 10⁻¹⁶ Ω m² in the ab plane and 20.3 along c, with a harmonic mean of 29.8."]}, "run_times": {"this_property": ["r²SCAN single point with band energies, 3 runs (20 atoms, 250 k-points, spin-polarised): from 16 s (bands at 30 k-points) to 76 s (bands at 320 k-points) on 16 vCPUs (AMD EPYC), summing to 2.0 min.", "BoltzTraP2, band interpolation and Boltzmann transport, 2 runs (20 atoms, 28 bands): 5 s (30 irreducible k-points) and 6 s (70 irreducible k-points) on 4 vCPUs (AMD EPYC).", "Together these used 34 vCPU-minutes."]}}